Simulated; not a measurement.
{"formula": "SrAg3Ga3", "space_group": "P2_1/m", "property": "plasma frequency and Fermi velocity", "method": {"name": "r²SCAN", "program": "The DFT code and BoltzTraP2 26.3.1", "known_error": "In our tests on 28 metals, its plasma frequencies missed the measured ones by 13% in the median and were mostly too high, most of all in the magnets Fe and FeSn, at 1.7 and 2.6 times the measured."}, "notes": ["BoltzTraP2 interpolated the bands from 3930 irreducible k-points. The sums over the Fermi surface are at 300 K, without spin–orbit coupling. The plasma frequency is Drude's, unscreened. All electrons are taken to have one mean free path λ, which isn't calculated. Correlations that make electrons heavier are left out."], "values": {"plasma_frequency_eV": 4.28, "rms_fermi_velocity_1e5_m_per_s": 6.29, "resistivity_times_mean_free_path_1e-16_ohm_m2": 18.0, "lowest_plasma_frequency_eV": 3.48, "highest_plasma_frequency_eV": 5.13, "resistivity_times_mean_free_path_along_best_axis_1e-16_ohm_m2": 12.9, "resistivity_times_mean_free_path_along_worst_axis_1e-16_ohm_m2": 26.3}, "structure": {"cell": {"a": 7.566, "b": 4.443, "c": 9.06, "beta": 106.36}, "sites": [["Sr", "2e", 0.1012, 0.25, 0.3292], ["Ag", "2e", 0.2759, 0.25, 0.7558], ["Ag", "2e", 0.4862, 0.25, 0.0987], ["Ag", "2e", 0.7367, 0.25, 0.9038], ["Ga", "2e", 0.0926, 0.25, 0.9537], ["Ga", "2e", 0.5392, 0.25, 0.6154], ["Ga", "2e", 0.691, 0.25, 0.4]], "relaxed_in": "r²SCAN", "starting_structure": "a calculated one from the Alexandria database"}, "ground_state": {"method": "r²SCAN", "program": "dft", "energy_above_hull_meV_per_atom": 91, "magnetic_order": "none"}, "notes_on_the_results": {"notes": ["The plasma frequency is 5.13 eV along b, 4.07 along c and 3.48 normal to the bc plane, with a root mean square of 4.28. On their own k-mesh, these sums have 0.37 states per eV and atom at the Fermi level.", "The resistivity times λ is 12.9 × 10⁻¹⁶ Ω m² along b, 19.3 at 2° from c and 26.3 at 2° from the normal to the bc plane, with a harmonic mean of 18.0."]}, "run_times": {"this_property": ["r²SCAN single point with band energies, 13 runs (14 atoms, 144 k-points): from 18 s (bands at 80 k-points) to 96 s (bands at 720 k-points) on 16 vCPUs, summing to 11 min.", "BoltzTraP2, band interpolation and Boltzmann transport, 4 runs (14 atoms, 8 bands): from 6 s (80 irreducible k-points) to 16 s (1,440 irreducible k-points) on 4 vCPUs (AMD EPYC), summing to 36 s.", "BoltzTraP2, band interpolation and Boltzmann transport (14 atoms, 8 bands, 3,930 irreducible k-points): 36 s on 32 vCPUs (Intel Xeon).", "Together these used 3.4 vCPU-hours."]}}